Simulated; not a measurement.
{"formula": "Rb2PdBr2Cl2", "space_group": "Pmm2", "property": "effective masses", "method": {"name": "r²SCAN+rVV10 without spin–orbit coupling or phonons, as the bare bands' conductivity masses, averaged over each edge's carriers at 300 K", "program": "The DFT code and BoltzTraP2 26.3.1"}, "notes": ["A carrier's mass is the harmonic mean over directions.", "The distance to the next band is the least at one k-point, among the states within 0.1 eV of the edge.", "Coordinates of k are in the reciprocal axes of the conventional cell.", "The remaining notes are on the crystal's structure and ground state.", "In our tests on compounds of Rh, Ir, Pd, Pt or Au with oxygen or a halogen, the gap in r²SCAN+rVV10 was typically 30 to 50% narrower than HSE06's, which may itself be too wide."], "caution": "Some of these results are doubtful; see the notes after them.", "structure": {"cell": {"a": 4.348, "b": 7.353, "c": 7.343}, "sites": [["Rb", "1a", 0, 0, 0], ["Rb", "1b", 0, 0.5, 0.459], ["Pd", "1c", 0.5, 0, 0.4817], ["Br", "2h", 0.5, 0.2353, 0.7164], ["Cl", "2h", 0.5, 0.2245, 0.2565]], "relaxed_in": "r²SCAN+rVV10", "starting_structure": "a calculated one from the Open Quantum Materials Database"}, "values": {"electron_mass_mₑ": 1.0, "electron_masses_by_direction_mₑ": {"along b": 0.7, "along c": 0.74, "along a": 9.8}, "electron_density_of_states_mass_mₑ": 1.6, "effective_density_of_conduction_states_at_300_K_per_cm3": 5e+19, "conduction_bottom_at": "zone-boundary point k = (0, 0.5, 0.5)", "distance_to_the_next_conduction_band_eV": 3.97, "hole_mass_mₑ": 6.6, "hole_masses_by_direction_mₑ": {"along a": 2.6, "along c": 23, "along b": 36}, "hole_density_of_states_mass_mₑ": 11, "effective_density_of_valence_states_at_300_K_per_cm3": 8.6e+20, "valence_top_at": "zone-boundary point k = (0, 0, 0.5)", "distance_to_the_next_valence_band_eV": 0.0}, "ground_state": {"method": "r²SCAN+rVV10", "program": "dft", "energy_above_hull_meV_per_atom": 1, "magnetic_order": "none"}, "notes_on_the_results": {"notes": ["The gap of these bands, 1.62 eV, is well under HSE06's with spin–orbit coupling, 2.75, so their edges may be other states than the real ones, or have other shapes."], "on_the_method": {"known_error": "We have no test on bands as narrow as its holes', whose masses depend strongly on the functional, and whose real carriers often hop as small polarons."}}, "run_times": {"this_property": ["r²SCAN+rVV10 single point with band energies, 2 runs (7 atoms, 54 k-points): 10 s (bands at 1 k-point) and 17 s (bands at 52 k-points) on 4 vCPUs (Intel Xeon).", "r²SCAN+rVV10 single point with band energies, 4 runs (7 atoms, 54 k-points): from 12 s (bands at 256 k-points) to 29 s (bands at 320 k-points) on 16 vCPUs (Intel Xeon), summing to 72 s.", "BoltzTraP2, band interpolation and Boltzmann transport (7 atoms, 5 bands, 544 irreducible k-points): 4 s on 4 vCPUs (AMD EPYC).", "Together these used 21 vCPU-minutes."]}}